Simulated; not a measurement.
{"material": "amorphous Ge₃₄Sb₁₂Te₅₄", "nominal_atomic_percent": {"Ge": 34.0, "Sb": 12.0, "Te": 54.0}, "how_its_cells_were_made": "A learned potential (a NEP) cooled 6 melts of about 100 atoms (starting temperature 1200 K) at 2.1 to 6.3 K/ps, under 0.3 GPa, and another, PET-MAD, annealed them. VASP, in r²SCAN+rVV10 without spin, then relaxed each glass's atoms and volume at 0 K. The melts were cooled under a load, which was chosen to bring six trial glasses near their measured densities. So fast a quench leaves more disorder than a real glass has, and the composition may really crystallise or unmix.", "cell": "Number 5 of 6. One cell's values scatter about the glass's.", "atoms_in_the_cell": {"Ge": 34, "Sb": 12, "Te": 54}, "structure": {"method": "A learned potential's quench, last relaxed in r²SCAN+rVV10 by our DFT code.", "cubic_cell_side_angstrom": 14.773, "positions_angstrom": {"Ge": [[14.66, 1.45, 1.25], [14.72, 14.6, 5.33], [9.01, 7.92, 2.01], [9.51, 8.61, 13.61], [4.4, 4.71, 9.15], [12.15, 11.7, 4.15], [14.35, 1.7, 3.73], [9.44, 11.96, 10.87], [3.16, 9.71, 12.7], [14.58, 10.01, 0.93], [4.41, 12.68, 10.62], [11.31, 4.35, 2.73], [5.08, 0.95, 8.69], [2.67, 0.46, 13.65], [5.55, 5.19, 2.97], [2.06, 2.08, 7.08], [2.18, 2.57, 11.98], [5.58, 8.96, 2.69], [2.02, 10.19, 2.32], [14.31, 3.55, 14.3], [13.47, 10.29, 9.26], [2.39, 13.04, 7.67], [1.58, 12.93, 13.44], [8.42, 1.14, 4.25], [8.04, 3.66, 1.15], [2.87, 6.73, 3.9], [7.54, 0.45, 12.24], [13.66, 13.91, 1.61], [9.07, 10.37, 1.19], [12.04, 3.39, 6.51], [10.35, 11.41, 8.15], [13.22, 7.69, 12.04], [13.59, 13.94, 7.6], [0.33, 3.96, 4.25]], "Sb": [[5.53, 0.71, 1.38], [7.34, 9.27, 5.07], [5.53, 8.31, 10.15], [13.27, 7.44, 4.54], [10.21, 4.54, 13.72], [9.44, 7.75, 9.43], [9.66, 4.8, 6.54], [6.32, 12.74, 3.1], [10.41, 0.52, 9.03], [11.25, 14.65, 13.11], [8.16, 3.99, 9.9], [2.05, 6.56, 11.37]], "Te": [[11.02, 6.95, 0.5], [2.77, 4.12, 3.38], [5.08, 6.84, 5.29], [4.46, 10.97, 4.29], [2.08, 4.51, 13.83], [2.85, 8.46, 9.32], [2.28, 0.33, 1.56], [13.88, 5.49, 2.42], [4.58, 3.03, 6.94], [8.94, 13.07, 13.49], [14.12, 5.02, 6.45], [14.22, 7.69, 9.61], [7.34, 6.26, 8.05], [12.68, 5.09, 12.18], [11.81, 2.03, 4.24], [12.42, 9.5, 2.46], [6.48, 10.48, 0.66], [8.34, 0.67, 1.53], [7.65, 3.81, 3.93], [4.62, 11.87, 8.06], [14.4, 1.63, 12.36], [5.61, 2.7, 10.81], [3.17, 11.43, 0.19], [12.96, 1.92, 8.47], [5.71, 10.62, 11.85], [5.48, 3.35, 0.38], [3.29, 7.87, 1.51], [11.92, 9.44, 7.23], [6.48, 14.5, 5.38], [1.16, 8.22, 5.21], [2.23, 0.38, 9.32], [0.35, 11.39, 7.18], [11.53, 2.67, 0.66], [7.93, 10.37, 7.64], [2.6, 14.57, 5.48], [1.77, 4.29, 9.63], [9.63, 7.53, 4.55], [11.03, 5.4, 8.96], [7.63, 13.83, 9.87], [13.89, 12.26, 14.28], [4.78, 6.45, 12.14], [0.02, 12.53, 3.63], [11.01, 13.61, 6.55], [8.43, 6.74, 11.93], [11.4, 9.56, 11.94], [5.21, 14.09, 13.68], [1.78, 11.54, 11.18], [11.22, 13.38, 2.23], [7.05, 6.48, 1.01], [10.07, 2.13, 11.64], [0.31, 8.19, 13.87], [8.45, 2.32, 7.55], [11.91, 13.24, 10.72], [8.81, 11.44, 3.8]]}}, "density": {"method": "The volume that VASP's r²SCAN+rVV10 gave after the learned potential's quench.", "known_error": "It was about 4% under the measured density in 32 chalcogenide glasses and films.", "g_per_cm3": 5.57}, "thermal_conductivity": {"method": "Calculated by the harmonic theory of Allen and Feldman, in r²SCAN+rVV10 without spin, by our plane-wave PAW DFT code. That relaxed the cell's atoms again at its volume, to 0.003 eV/Å, and found its force constants by perturbation theory, at 300 eV and Γ. They were interpolated to 4×4×4 wavevectors, with the long-ranged forces of the Born charges. A mode's diffusivity sums its couplings to the others by the heat flux, and we gave that sum's delta function a Gaussian's standard deviation of 0.3 meV, which is four spacings of the lower half of the modes. The modes have Bose–Einstein statistics, and the structure is frozen at every temperature. Anharmonicity, the long free paths of sound waves, any electrons' heat and a film's interfaces are left out.", "known_error": "It usually reads low, and it failed its check on changes. For about 35 chalcogenide glasses and films at room temperature, it gave a median of about 0.75 of the measured value, and 0.6 to 1.15 for eight in ten. Most bulk selenides read about 0.7, as did Ge₂Sb₂Te₅, the best-measured film, while one laboratory's films and two Te-rich glasses mostly read high. It followed the changes among bulk Ge–Ga–Se glasses, but among like tellurides it did worse than assuming none. Other temperatures are unchecked, and many such glasses soften or crystallise below 600 K.", "at_300_k_w_per_m_k": 0.152, "along_x_y_and_z_at_300_k_w_per_m_k": [0.157, 0.168, 0.13], "by_temperature_w_per_m_k": {"100 K": 0.141, "150 K": 0.148, "200 K": 0.15, "250 K": 0.151, "300 K": 0.152, "400 K": 0.152, "500 K": 0.153, "600 K": 0.153}}, "dielectric_response": {"method": "Perturbation theory in r²SCAN+rVV10 by our DFT code, on one shifted k-point, with the ions' part from the harmonic modes at Γ. One soft mode can dominate that part in a cell.", "known_error": "These weren't checked against measurements, and defect levels in a quenched cell's gap can inflate them. In 99 chalcogenide cells the electronic constant was a median 6% above that of a method in VASP, and the static one 9%. In this cell, the program warned that the k-points may be too few for this response.", "electronic_dielectric_constant": 18.5, "static_dielectric_constant": 41.1, "mean_born_charges_e": {"Ge": 2.04, "Sb": 3.59, "Te": -2.09}}, "notes_on_the_results": {"remarks": ["6 of the 6 melts showed Bragg peaks at first, and ended amorphous only when cooled again, faster."]}, "run_times": ["r²SCAN+rVV10 relaxation, perturbation theory with a field and Allen–Feldman sums in our DFT code (100 atoms): 2,592 s on 16 vCPUs (AMD EPYC)."]}